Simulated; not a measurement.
{"formula": "SrCa3Mg4Si8O24", "space_group": "P2", "property": "orbital make-up of the electronic states", "method": {"name": "r²SCAN, with Löwdin's projections of the states", "program": "our DFT code", "known_error": "In our tests on 61 crystals, our DFT code and VASP agreed within 0.05 eV on a centre and 1 point on a share nine times in ten, but another choice of orbitals often changes a share by 10 to 60% of itself, and typically moves a centre by 0.1 eV, or by 0.3 for an early metal's d and 0.7 for a metal's p."}, "notes": ["Our DFT code projects the states on free atoms' orbitals, made orthogonal by Löwdin's method, and our own script averages over energy, so counts and shares are approximate.", "A shell's centre is the mean energy of the middle 80% of its filled states, over all its element's atoms, and its marks are the means around their 10% and 90% points. Its count includes its share of the bonds, so a formally empty shell has one too.", "What a shell has below the lowest energy that is counted, as in the 2s bands of N, O and F, is left out, so its count can be short.", "Energies are from the valence-band top, and states are counted down to −12 eV. A shell may have gaps between its marks, so its centre is a mean and needn't be a level. Weight in a distant band can pull a mark far out, and the centre too.", "The shares of the highest filled and the lowest empty state are means over any states that are degenerate with them. Those within 0.3 eV can differ, since a flatter band nearby can outweigh that state.", "The empty d shells of Sr and Ca are projected on for the shares, and not for the counts.", "The d shells of Sr and Ca are wide enough to take in part of the neighbours' states, so their weight in the filled states can be too high.", "The remaining notes are on the crystal's structure and ground state.", "The gap in r²SCAN is typically 20 to 30% too narrow, by our tests."], "caution": "Some of these results are doubtful; see the notes after them.", "values": {"filled_shells": {"Si 3p": {"electrons_per_atom": 0.9, "centre_eV": -4.26, "lower_mark_eV": -6.9, "upper_mark_eV": -1.6}, "O 2p": {"electrons_per_atom": 5.3, "centre_eV": -2.46, "lower_mark_eV": -5.6, "upper_mark_eV": -0.5}}, "shares_within_0.3_eV_of_the_valence_band_top_percent": {"O 2p": 96, "Si 3p": 1, "Ca 3d": 1, "the rest": 2}, "shares_within_0.3_eV_of_the_conduction_band_bottom_percent": {"Ca 3d": 5, "O 2p": 3, "Sr 4d": 1, "Si 3p": 1, "the rest": 90}, "shares_of_the_highest_filled_state_percent": {"O 2p": 96, "Si 3p": 2, "the rest": 2}, "shares_of_the_lowest_empty_state_percent": {"Ca 3d": 4, "O 2p": 1, "Sr 4d": 1, "the rest": 93}}, "structure": {"cell": {"a": 5.265, "b": 8.983, "c": 9.769, "beta": 105.57}, "sites": [["Sr", "1a", 0, -0.0009, 0], ["Ca", "1b", 0, 0.8931, 0.5], ["Ca", "1c", 0.5, 0.394, 0], ["Ca", "1d", 0.5, 0.4945, 0.5], ["Mg", "1a", 0, 0.6006, 0], ["Mg", "1b", 0, 0.2866, 0.5], ["Mg", "1c", 0.5, 0.7825, 0], ["Mg", "1d", 0.5, 0.1018, 0.5], ["Si", "2e", 0.1897, 0.2897, 0.2155], ["Si", "2e", 0.1937, 0.6002, 0.7127], ["Si", "2e", 0.3074, 0.7846, 0.2869], ["Si", "2e", 0.3125, 0.1022, 0.7829], ["O", "2e", 0.1046, 0.6758, 0.3514], ["O", "2e", 0.11, 0.2138, 0.8456], ["O", "2e", 0.2038, 0.4436, 0.1379], ["O", "2e", 0.208, 0.4444, 0.6378], ["O", "2e", 0.2248, 0.1072, 0.6128], ["O", "2e", 0.2258, 0.7731, 0.117], ["O", "2e", 0.2771, 0.6059, 0.8831], ["O", "2e", 0.2761, 0.2829, 0.3856], ["O", "2e", 0.2911, 0.942, 0.3597], ["O", "2e", 0.309, 0.945, 0.8569], ["O", "2e", 0.3942, 0.7102, 0.6477], ["O", "2e", 0.3925, 0.1804, 0.1523]], "relaxed_in": "r²SCAN", "starting_structure": "a calculated one from the Materials Project"}, "ground_state": {"method": "r²SCAN", "program": "our DFT code", "energy_above_hull_meV_per_atom": 2, "magnetic_order": "none"}, "notes_on_the_results": {"notes": ["The rest of the states lies in shells that aren't named, such as most elements' outer s, or in no orbital, as between the atoms. At the conduction-band bottom it is so large that the named shells are a poor description. Most metals' empty p shells aren't projected on, so their neighbours' counts and shares take in part of that weight."]}, "run_times": {"this_property": ["Our DFT code, r²SCAN single point with density of states, 2 runs (40 atoms, 45 k-points, 462-point k-mesh for the density of states): 2.7 to 3.0 min each on 16 vCPUs (AMD EPYC).", "Of these, the runs added for the analysis of the shells (methods run: r²SCAN) used 43 vCPU-minutes.", "Of these, the runs added for the analysis of the band edges (methods run: r²SCAN) used 48 vCPU-minutes.", "A calculation may also rest on runs that weren't added for it."]}}